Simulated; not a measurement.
{"formula": "La2In8Ga", "space_group": "P4/mmm", "property": "Bader charges", "method": {"name": "r²SCAN, with Bader's analysis of the density", "program": "our DFT code", "known_error": "In our tests on over 100 crystals, our DFT code's and VASP's mean charges of an element differed by 0.01 e in the median, and by about 0.3 e at most, in perchlorates, where our DFT code's match a calculation with all the electrons."}, "notes": ["Sites are numbered by element in the order of the structure's list, and are given only where an element's atoms differ by 0.05 e or more.", "A Bader charge is not an oxidation state: in a salt it's usually smaller, and in an alloy it also counts how the atoms share the space.", "Our own script averages the atoms' charges, and gives any maximum of the density on a bond between two like atoms of a non-metal or metalloid to those atoms.", "Electrons between the atoms, as in an electride, count as an atom's unless the density has a maximum there."], "values": {"mean_charges_e": {"La": 1.25, "In": -0.28, "Ga": -0.29}, "charges_of_unlike_sites_e": {"In1": -0.44, "In2": -0.34, "In3": -0.16}, "mean_basin_volumes_Å3": {"La": 24.0, "In": 28.1, "Ga": 20.3}}, "structure": {"cell": {"a": 4.861, "c": 12.408}, "sites": [["La", "2g", 0, 0, 0.31], ["In", "2e", 0, 0.5, 0.5], ["In", "2h", 0.5, 0.5, 0.3148], ["In", "4i", 0, 0.5, 0.1263], ["Ga", "1a", 0, 0, 0]], "relaxed_in": "r²SCAN", "starting_structure": "a calculated one from the Alexandria database"}, "ground_state": {"method": "r²SCAN", "program": "our DFT code", "energy_above_hull_meV_per_atom": 45, "magnetic_order": "none"}, "run_times": {"this_property": ["Our DFT code, r²SCAN single point with Bader charges (11 atoms, 294 k-points): 30 s on 4 vCPUs (AMD EPYC)."]}}